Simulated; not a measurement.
{"material": "Co(0001) on BN(0001) (layered boron nitride structure)", "family": "metal films on covalent crystals", "design": {"metal": "Co(0001)", "substrate": "hBN(0001)"}, "interface": "Co(0001) on BN(0001) (layered boron nitride structure)", "metal_structure": "hcp", "model": "A clean film on a clean face, at 0 K. It is strained to a common cell with at least six of its atoms to a layer, and never to a smaller one or a multiple of that, even where the two lattices match, so it usually meets the face at many different sites. The work of adhesion is the work to part them, or twice the metal's surface energy if that is less. The contact angle follows from it by the Young–Dupré equation.", "method": "r²SCAN+rVV10 with PAW at 450 eV, in the DFT code. The learned potential PET-MAD searched for the face's reconstruction and the film's placing, and DFT relaxed the lowest that it found, with the ceramic's lower half held and the film's outer layers rigid. There is no dipole correction. Each material's crystal and surface energy, and an insulator's band edges, were calculated once beforehand, and aren't among this design's timed runs.", "check_against_measurements": {"summary": "This method failed its check. The work of adhesion was compared with published wetting, mostly read at second hand. Nearly all is of liquid drops, whose works were divided by 0.78, the median ratio of the liquids' measured tensions to the calculated surface energies. On 27 pairs, changes were 0.65 J/m² off, where 0.45 was allowed and predicting none gives 0.61, and the values were 0.7 J/m² too high on average, perhaps because the measured faces were oxidised. Changes of metal on one crystal were 0.44 off, against 0.70, and changes of crystal 0.92, against 0.36. The angle was not scored, and the height and the barrier are unchecked. Only six of the listed crystals were compared, and no film of Sb, Bi or a compound.", "properties": {}}, "warnings": ["The pair was screened for reactions by a potential with no spin, which can miss this metal's."], "work_of_adhesion_J_per_m2": 0.48, "work_to_part_J_per_m2": 0.48, "work_to_part_before_sides_relax_J_per_m2": 0.49, "work_to_part_by_PET_MAD_J_per_m2": 0.17, "given_back_as_sides_relax_J_per_m2": {"film": 0.0, "ceramic": 0.01}, "contact_angle_degrees": 144, "metal_surface_energy_J_per_m2": 2.55, "ceramic_surface_energy_mean_of_both_faces_J_per_m2": 0.2, "first_layer_above_highest_ceramic_atom_angstrom": 3.2, "first_layer_to_nearest_ceramic_atom": {"Co–B": {"least_angstrom": 3.24, "mean_angstrom": 3.35, "film_atoms": 7, "film_atoms_near_the_least": 7, "near_means_within_angstrom": 0.35}, "Co–N": {"least_angstrom": 3.23, "mean_angstrom": 3.35, "film_atoms": 7, "film_atoms_near_the_least": 7, "near_means_within_angstrom": 0.35}}, "in_the_top_angstrom_of_a_cell_of_the_bare_face": "1 N and 1 B", "area_angstrom2": 37.9, "film_principal_strains": [0.0146, 0.0146], "angle_as_laid_between_film_shortest_in_plane_bond_and_face_shortest_repeat_degrees": 21.8, "k_mesh": [5, 5, 1], "electron_barrier_with_HSE06_edges_eV": 3.15, "ceramic_HSE06_gap_on_its_mesh_eV": 5.73, "barrier_range_over_the_middle_atoms_eV": 0.11, "barrier_definition": "The bulk's HSE06 conduction edge, lined up on the electrostatic potential at the slab's middle atoms, less the slab's r²SCAN+rVV10 Fermi level. The range is the span of those atoms' line-ups. That span is between single sites of a thin, relaxed slab, and isn't the mean's error. In 173 test designs the innermost atoms alone moved the mean by at most about 0.25 eV.", "bulk_HSE06_and_r2SCAN_edges_seconds_on_16_CPUs": 17, "structure_relaxed_by_PET_MAD": {"cell_angstrom": [[-5.001, -4.331, 0.0], [1.25, -6.497, 0.0], [0.0, 0.0, 29.597]], "elements": ["B", "B", "B", "B", "B", "B", "B", "N", "N", "N", "N", "N", "N", "N", "B", "B", "B", "B", "B", "B", "B", "N", "N", "N", "N", "N", "N", "N", "B", "B", "B", "B", "B", "B", "B", "N", "N", "N", "N", "N", "N", "N", "B", "B", "B", "B", "B", "B", "B", "N", "N", "N", "N", "N", "N", "N", "Co", "Co", "Co", "Co", "Co", "Co", "Co", "Co", "Co", "Co", "Co", "Co", "Co", "Co", "Co", "Co", "Co", "Co", "Co", "Co", "Co", "Co", "Co", "Co", "Co", "Co", "Co", "Co"], "positions_angstrom": [[-1.24, -7.936, 5.502], [-2.49, -5.77, 5.502], [0.01, -5.77, 5.502], [-1.24, -3.605, 5.502], [-3.741, -7.936, 5.502], [0.01, -1.439, 5.502], [-3.741, -3.605, 5.502], [-2.49, -7.214, 5.5], [-3.74, -5.048, 5.5], [-1.24, -5.048, 5.5], [-2.49, -2.883, 5.5], [0.01, -2.883, 5.5], [0.01, -7.214, 5.5], [-3.74, -9.38, 5.5], [-2.5, -7.218, 8.813], [-3.751, -5.053, 8.813], [-1.25, -5.053, 8.813], [-2.5, -2.887, 8.813], [0.0, -2.887, 8.813], [0.0, -7.218, 8.813], [-3.751, -9.384, 8.813], [-1.25, -7.94, 8.813], [-2.5, -5.775, 8.813], [0.0, -5.775, 8.813], [-1.25, -3.609, 8.813], [-3.751, -7.94, 8.813], [0.0, -1.444, 8.813], [-3.751, -3.609, 8.813], [-1.3, -7.922, 12.323], [-2.55, -5.757, 12.323], [-0.049, -5.757, 12.324], [-1.3, -3.591, 12.322], [-3.8, -7.922, 12.323], [-0.05, -1.426, 12.322], [-3.8, -3.591, 12.324], [-2.55, -7.2, 12.323], [-3.8, -5.035, 12.324], [-1.3, -5.035, 12.327], [-2.55, -2.869, 12.323], [-0.05, -2.869, 12.32], [-0.05, -7.2, 12.321], [-3.801, -9.366, 12.323], [-2.592, -7.196, 16.017], [-3.864, -5.034, 16.139], [-1.346, -5.01, 16.302], [-2.6, -2.832, 16.161], [-0.083, -2.837, 15.997], [-0.093, -7.191, 16.052], [-3.849, -9.321, 16.122], [-1.344, -7.902, 15.902], [-2.59, -5.754, 16.137], [-0.087, -5.724, 16.138], [-1.349, -3.552, 16.142], [-3.846, -7.896, 15.854], [-0.099, -1.407, 15.872], [-3.857, -3.585, 16.152], [-5.205, -11.796, 18.392], [-4.858, -9.434, 18.192], [-4.495, -6.83, 18.369], [-2.846, -10.733, 18.214], [-2.512, -8.324, 18.353], [-7.274, -10.222, 18.193], [-5.442, -14.225, 18.187], [-4.67, -13.138, 20.203], [-4.268, -10.633, 20.179], [-3.976, -8.21, 20.154], [-3.592, -5.637, 20.172], [-1.933, -9.7, 20.179], [-6.663, -11.508, 20.183], [-6.276, -9.102, 20.158], [-5.198, -11.764, 22.094], [-4.841, -9.289, 22.094], [-4.483, -6.814, 22.094], [-2.876, -10.836, 22.094], [-2.519, -8.361, 22.094], [-7.162, -10.217, 22.094], [-5.555, -14.239, 22.094], [-4.662, -13.104, 24.097], [-4.305, -10.629, 24.097], [-3.948, -8.155, 24.097], [-3.59, -5.68, 24.097], [-1.983, -9.701, 24.097], [-6.627, -11.558, 24.097], [-6.27, -9.083, 24.097]]}, "structure_relaxed_by_DFT": {"cell_angstrom": [[-5.001, -4.331, 0.0], [1.25, -6.497, 0.0], [0.0, 0.0, 29.597]], "elements": ["B", "B", "B", "B", "B", "B", "B", "N", "N", "N", "N", "N", "N", "N", "B", "B", "B", "B", "B", "B", "B", "N", "N", "N", "N", "N", "N", "N", "B", "B", "B", "B", "B", "B", "B", "N", "N", "N", "N", "N", "N", "N", "B", "B", "B", "B", "B", "B", "B", "N", "N", "N", "N", "N", "N", "N", "Co", "Co", "Co", "Co", "Co", "Co", "Co", "Co", "Co", "Co", "Co", "Co", "Co", "Co", "Co", "Co", "Co", "Co", "Co", "Co", "Co", "Co", "Co", "Co", "Co", "Co", "Co", "Co"], "positions_angstrom": [[-1.24, -7.936, 5.502], [-2.49, -5.77, 5.502], [0.01, -5.77, 5.502], [-1.24, -3.605, 5.502], [-3.741, -7.936, 5.502], [0.01, -1.439, 5.502], [-3.741, -3.605, 5.502], [-2.49, -7.214, 5.5], [-3.74, -5.048, 5.5], [-1.24, -5.048, 5.5], [-2.49, -2.883, 5.5], [0.01, -2.883, 5.5], [0.01, -7.214, 5.5], [-3.74, -9.38, 5.5], [-2.5, -7.218, 8.813], [-3.751, -5.053, 8.813], [-1.25, -5.053, 8.813], [-2.5, -2.887, 8.813], [0.0, -2.887, 8.813], [0.0, -7.218, 8.813], [-3.751, -9.384, 8.813], [-1.25, -7.94, 8.813], [-2.5, -5.775, 8.813], [0.0, -5.775, 8.813], [-1.25, -3.609, 8.813], [-3.751, -7.94, 8.813], [0.0, -1.444, 8.813], [-3.751, -3.609, 8.813], [-1.275, -7.9, 11.991], [-2.525, -5.735, 11.991], [-0.025, -5.735, 11.991], [-1.275, -3.569, 11.991], [-3.776, -7.9, 11.991], [-0.025, -1.404, 11.991], [-3.776, -3.569, 11.991], [-2.525, -7.178, 11.993], [-3.776, -5.013, 11.994], [-1.275, -5.013, 11.994], [-2.525, -2.848, 11.993], [-0.025, -2.848, 11.993], [-0.025, -7.178, 11.992], [-3.776, -9.344, 11.993], [-2.542, -7.151, 15.202], [-3.794, -4.986, 15.193], [-1.293, -4.984, 15.206], [-2.544, -2.819, 15.201], [-0.042, -2.818, 15.189], [-0.041, -7.15, 15.186], [-3.793, -9.314, 15.192], [-1.292, -7.871, 15.189], [-2.542, -5.707, 15.199], [-0.041, -5.706, 15.186], [-1.293, -3.539, 15.193], [-3.793, -7.87, 15.183], [-0.043, -1.375, 15.173], [-3.794, -3.543, 15.189], [-5.17, -11.812, 18.412], [-4.817, -9.347, 18.404], [-4.452, -6.858, 18.41], [-2.846, -10.865, 18.406], [-2.491, -8.398, 18.41], [-7.147, -10.252, 18.397], [-5.514, -14.281, 18.402], [-4.633, -13.147, 20.308], [-4.275, -10.674, 20.31], [-3.92, -8.201, 20.307], [-3.562, -5.72, 20.306], [-1.95, -9.742, 20.307], [-6.599, -11.596, 20.306], [-6.242, -9.126, 20.307], [-5.169, -11.805, 22.34], [-4.812, -9.33, 22.34], [-4.454, -6.855, 22.34], [-2.847, -10.877, 22.34], [-2.49, -8.402, 22.34], [-7.134, -10.258, 22.34], [-5.526, -14.28, 22.34], [-4.633, -13.145, 24.343], [-4.276, -10.67, 24.343], [-3.919, -8.196, 24.343], [-3.562, -5.721, 24.343], [-1.954, -9.742, 24.343], [-6.598, -11.598, 24.343], [-6.241, -9.124, 24.343]]}, "notes_on_the_results": {"warnings": ["The ceramic itself would cleave for less than the work of adhesion, at 0.40 J/m²."]}, "run_times": ["search of a film's placings with PET-MAD (84 atoms): 62 s on 16 vCPUs (AMD EPYC).", "r²SCAN+rVV10 relaxation of a slab, 5 runs (28 to 84 atoms): 47 to 1,155 s each on 16 vCPUs (AMD EPYC, Intel Xeon).", "r²SCAN+rVV10 levels of a slab (84 atoms): 249 s on 16 vCPUs (AMD EPYC)."]}